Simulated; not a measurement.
{"material": "monolayer SnS₂ on TiS₂", "family": "contacts to monolayer semiconductors", "design": {"channel": "SnS2", "contact": "TiS2", "face": null}, "system": "monolayer SnS₂ on TiS₂", "channel": "SnS₂", "contact": "TiS₂", "contact_structure": "1T", "contact_face": "(0001)", "method": "One unstrained sheet on a slab of the contact, relaxed in r²SCAN+rVV10 by our DFT code, with 0.1 eV of Gaussian smearing, from a structure that the learned potential PET-MAD had chosen and relaxed. The free sheet's HSE06 band edges, with spin–orbit shifts from r²SCAN in VASP, are placed by the electrostatic potential at the sheet's innermost atoms. The values are the cells' weighted mean.", "check_against_measurements": {"summary": "Against published spectra of 18 monolayers on clean conductors (such as those of Bruix et al.), hole barriers were 0.20 eV off (root mean square, and 0.64 at worst), and the change from one channel to another 0.13 eV off, while three monolayer transistors' electron barriers (Xing et al. and Liu et al.) were 0.16 to 0.63 eV under the calculated ones. The change from one contact to another is much less sure: in those spectra it was 0.23 eV off, no better than predicting no change (0.20), and in devices, mostly of thicker flakes that were calculated as one sheet, it was 0.34 eV off against 0.42, a gain that rests on one laboratory's series, with only 5 of 14 large calculated changes measured at half their size or more. One more measured contact gave no result, as its relaxation didn't settle. A later comparison, with one spectrum each of MoSSe, WSSe, PtTe₂, phosphorene, arsenene and PbI₂ (such as that of Sakano et al.), was worse: their hole barriers were 0.38 eV off (0.73 for phosphorene), and a change of channel 0.41 eV, against 0.73 for predicting none. Beyond those, only the dichalcogenides of Mo and W, PtSe₂, InSe and GaSe were compared. The other properties, the metallic compounds and most of the other contacts weren't.", "properties": {"electron barrier": {"bar": "missed, with an error of 0.23 eV in a change of contact in spectra, against 0.20 for predicting no change, though it met the bar in devices and, over all the spectra, for a change of channel", "least_change_taken_as_resolved": "0.45 eV"}, "hole barrier": {"bar": "missed, with an error of 0.23 eV in a change of contact in spectra, against 0.20 for predicting no change, though it met the bar in devices and, over all the spectra, for a change of channel", "least_change_taken_as_resolved": "0.45 eV"}}, "failed": {"a barrier's change between two contacts, against spectra": "an error in a change of 0.23 eV, against a bar of 0.40 and 0.20 for predicting no change, though it beat that against devices"}}, "limits": "This is an ideal, clean and static contact to an undoped sheet, unlike a metal that is evaporated straight onto one. The free sheet's edges are moved rigidly, which leaves out the contact's screening of the gap and the mixing of their states. Barriers read from transistors can be far lower. Only pure Fe, Co and Ni have spin, and no charge density wave is looked for, though a contact's free top layer can relax into one. The sheet can shift one thin slab's work function by up to about 0.3 eV.", "definitions": "The electron barrier is the sheet's conduction edge less the Fermi level, and the hole barrier the Fermi level less its valence edge. The spacing is between the two facing planes of atoms. The work of separation parts the two without letting either relax.", "free_sheet": {"structure": "1T", "lattice_A": [3.655, 3.655], "ionisation_energy_eV": 7.399, "electron_affinity_eV": 4.935}, "values": {"electron_barrier_eV": 0.846, "hole_barrier_eV": 1.618, "work_function_of_slab_underside_eV": 5.913, "vacuum_level_change_on_adding_sheet_eV": -0.129, "rigid_work_of_separation_J_per_m2": 0.232, "spacing_between_outer_planes_A": 3.299}, "cells": [{"contact_thickness": "2 layers", "contact_strains": [0.042, -0.0354], "area_A2": 161.99, "weight": 1, "values": {"electron_barrier_eV": 0.846, "hole_barrier_eV": 1.618, "work_function_of_slab_underside_eV": 5.913, "vacuum_level_change_on_adding_sheet_eV": -0.129, "rigid_work_of_separation_J_per_m2": 0.232, "spacing_between_outer_planes_A": 3.299}, "largest_force_eV_per_A": 0.022, "structure_from_learned_potential": {"cell_A": [[-10.966, -6.331, 0.0], [3.655, -12.662, 0.0], [0.0, 0.0, 29.008]], "symbols": ["Sn", "S", "S", "Sn", "S", "S", "Sn", "S", "S", "Sn", "S", "S", "Sn", "S", "S", "Sn", "S", "S", "Sn", "S", "S", "Sn", "S", "S", "Sn", "S", "S", "Sn", "S", "S", "Sn", "S", "S", "Sn", "S", "S", "Sn", "S", "S", "Sn", "S", "S", "S", "S", "S", "S", "S", "S", "S", "S", "S", "S", "S", "S", "S", "S", "S", "S", "Ti", "Ti", "Ti", "Ti", "Ti", "Ti", "Ti", "Ti", "Ti", "Ti", "Ti", "Ti", "Ti", "Ti", "Ti", "Ti", "S", "S", "S", "S", "S", "S", "S", "S", "S", "S", "S", "S", "S", "S", "S", "S", "S", "S", "S", "S", "S", "S", "S", "S", "S", "S", "S", "S", "S", "S", "S", "S", "Ti", "Ti", "Ti", "Ti", "Ti", "Ti", "Ti", "Ti", "Ti", "Ti", "Ti", "Ti", "Ti", "Ti", "Ti", "Ti", "S", "S", "S", "S", "S", "S", "S", "S", "S", "S", "S", "S", "S", "S", "S", "S"], "positions_A": [[-5.861, -16.292, 20.49], [-5.854, -14.19, 21.977], [-4.041, -15.233, 19.018], [-7.689, -13.123, 20.535], [-7.696, -11.011, 21.99], [-5.869, -12.068, 19.045], [-9.526, -9.959, 20.514], [-9.528, -7.844, 21.964], [-7.696, -8.918, 19.035], [-4.034, -13.13, 20.504], [-4.041, -11.03, 21.988], [-2.204, -12.064, 19.037], [-5.866, -9.967, 20.517], [-5.878, -7.854, 21.978], [-4.026, -8.921, 19.06], [-7.696, -6.8, 20.489], [-7.694, -4.687, 21.955], [-5.864, -5.763, 19.028], [-0.382, -13.128, 20.49], [-0.375, -11.031, 21.985], [1.451, -12.06, 19.027], [-2.206, -9.968, 20.54], [-2.219, -7.855, 22.008], [-0.376, -8.9, 19.077], [-4.043, -6.804, 20.524], [-4.052, -4.68, 21.97], [-2.213, -5.758, 19.065], [-5.869, -3.635, 20.482], [-5.864, -1.528, 21.959], [-4.042, -2.582, 19.019], [1.453, -9.961, 20.523], [1.453, -7.855, 22.006], [3.272, -8.887, 19.048], [-0.383, -6.795, 20.558], [-0.393, -4.67, 21.992], [1.434, -5.74, 19.07], [-2.218, -3.63, 20.504], [-2.216, -1.515, 21.96], [-0.392, -2.582, 19.029], [-0.384, -0.464, 20.484], [-0.372, 1.639, 21.967], [1.445, 0.59, 19.015], [-7.668, -7.227, 15.736], [-5.146, -4.846, 15.71], [-2.638, -2.488, 15.712], [-0.143, -0.113, 15.731], [-6.758, -10.4, 15.719], [-4.238, -8.005, 15.693], [-1.719, -5.654, 15.666], [0.787, -3.289, 15.713], [-5.859, -13.566, 15.71], [-3.342, -11.174, 15.701], [-0.832, -8.806, 15.657], [1.684, -6.455, 15.674], [-4.94, -16.724, 15.731], [-2.421, -14.346, 15.719], [0.076, -11.972, 15.704], [2.58, -9.609, 15.694], [-6.2, -8.533, 14.318], [-3.687, -6.15, 14.28], [-1.164, -3.784, 14.29], [-9.62, -7.754, 14.326], [-5.291, -11.706, 14.304], [-2.787, -9.325, 14.273], [-0.261, -6.956, 14.245], [-8.702, -10.922, 14.298], [-4.379, -14.872, 14.315], [-1.874, -12.495, 14.299], [0.639, -10.127, 14.273], [-7.8, -14.094, 14.287], [-7.113, -5.367, 14.327], [-4.602, -2.989, 14.305], [1.561, -13.287, 14.315], [-6.89, -17.257, 14.322], [-5.67, -6.667, 12.902], [-3.141, -4.283, 12.887], [-0.616, -1.915, 12.905], [-9.079, -5.886, 12.919], [-4.761, -9.838, 12.891], [-2.242, -7.46, 12.862], [0.299, -5.078, 12.873], [-8.165, -9.04, 12.908], [-3.836, -13.012, 12.898], [-1.328, -10.641, 12.876], [1.206, -8.269, 12.863], [-7.249, -12.216, 12.889], [-2.918, -16.171, 12.909], [-0.401, -13.794, 12.9], [2.119, -11.436, 12.897], [-6.335, -15.395, 12.9], [-7.539, -7.122, 9.819], [-5.026, -4.748, 9.819], [-2.513, -2.374, 9.819], [0.0, 0.0, 9.819], [-6.625, -10.288, 9.819], [-4.112, -7.914, 9.819], [-1.599, -5.54, 9.819], [0.914, -3.166, 9.819], [-5.711, -13.453, 9.819], [-3.198, -11.079, 9.819], [-0.685, -8.705, 9.819], [1.828, -6.331, 9.819], [-4.798, -16.619, 9.819], [-2.284, -14.245, 9.819], [0.228, -11.871, 9.819], [2.741, -9.496, 9.819], [-6.092, -8.441, 8.411], [-3.579, -6.067, 8.411], [-1.066, -3.693, 8.411], [-9.519, -7.65, 8.411], [-5.178, -11.607, 8.411], [-2.665, -9.233, 8.411], [-0.152, -6.859, 8.411], [-8.605, -10.816, 8.411], [-4.264, -14.772, 8.411], [-1.751, -12.398, 8.411], [0.762, -10.024, 8.411], [-7.691, -13.981, 8.411], [-7.006, -5.276, 8.411], [-4.493, -2.902, 8.411], [1.675, -13.19, 8.411], [-6.777, -17.146, 8.411], [-5.559, -6.595, 7.0], [-3.046, -4.221, 7.0], [-0.533, -1.846, 7.0], [-8.986, -5.803, 7.0], [-4.645, -9.76, 7.0], [-2.132, -7.386, 7.0], [0.381, -5.012, 7.0], [-8.072, -8.969, 7.0], [-3.731, -12.926, 7.0], [-1.218, -10.552, 7.0], [1.295, -8.178, 7.0], [-7.158, -12.134, 7.0], [-2.818, -16.091, 7.0], [-0.305, -13.717, 7.0], [2.208, -11.343, 7.0], [-6.244, -15.3, 7.0]]}, "structure_after_dft": {"cell_A": [[-10.966, -6.331, 0.0], [3.655, -12.662, 0.0], [0.0, 0.0, 29.008]], "symbols": ["Sn", "S", "S", "Sn", "S", "S", "Sn", "S", "S", "Sn", "S", "S", "Sn", "S", "S", "Sn", "S", "S", "Sn", "S", "S", "Sn", "S", "S", "Sn", "S", "S", "Sn", "S", "S", "Sn", "S", "S", "Sn", "S", "S", "Sn", "S", "S", "Sn", "S", "S", "S", "S", "S", "S", "S", "S", "S", "S", "S", "S", "S", "S", "S", "S", "S", "S", "Ti", "Ti", "Ti", "Ti", "Ti", "Ti", "Ti", "Ti", "Ti", "Ti", "Ti", "Ti", "Ti", "Ti", "Ti", "Ti", "S", "S", "S", "S", "S", "S", "S", "S", "S", "S", "S", "S", "S", "S", "S", "S", "S", "S", "S", "S", "S", "S", "S", "S", "S", "S", "S", "S", "S", "S", "S", "S", "Ti", "Ti", "Ti", "Ti", "Ti", "Ti", "Ti", "Ti", "Ti", "Ti", "Ti", "Ti", "Ti", "Ti", "Ti", "Ti", "S", "S", "S", "S", "S", "S", "S", "S", "S", "S", "S", "S", "S", "S", "S", "S"], "positions_A": [[-5.862, -16.291, 20.419], [-5.854, -14.187, 21.899], [-4.04, -15.235, 18.947], [-7.691, -13.124, 20.452], [-7.695, -11.014, 21.912], [-5.87, -12.066, 18.969], [-9.527, -9.96, 20.439], [-9.527, -7.845, 21.891], [-7.699, -8.917, 18.964], [-4.035, -13.13, 20.423], [-4.039, -11.032, 21.908], [-2.201, -12.068, 18.962], [-5.867, -9.967, 20.441], [-5.877, -7.857, 21.905], [-4.029, -8.92, 18.987], [-7.697, -6.8, 20.419], [-7.693, -4.687, 21.884], [-5.865, -5.762, 18.963], [-0.383, -13.13, 20.42], [-0.377, -11.031, 21.909], [1.452, -12.062, 18.96], [-2.208, -9.97, 20.458], [-2.217, -7.859, 21.93], [-0.376, -8.902, 19.002], [-4.043, -6.804, 20.455], [-4.051, -4.681, 21.902], [-2.217, -5.758, 18.996], [-5.869, -3.634, 20.415], [-5.866, -1.526, 21.886], [-4.043, -2.584, 18.952], [1.45, -9.962, 20.451], [1.454, -7.853, 21.927], [3.271, -8.89, 18.976], [-0.385, -6.797, 20.477], [-0.391, -4.673, 21.918], [1.431, -5.739, 18.994], [-2.219, -3.632, 20.436], [-2.215, -1.516, 21.89], [-0.394, -2.581, 18.962], [-0.385, -0.465, 20.415], [-0.372, 1.641, 21.894], [1.446, 0.59, 18.947], [-7.627, -7.216, 15.702], [-5.115, -4.796, 15.676], [-2.595, -2.471, 15.677], [-0.115, -0.058, 15.696], [-6.72, -10.388, 15.685], [-4.211, -7.952, 15.66], [-1.68, -5.638, 15.633], [0.815, -3.236, 15.681], [-5.818, -13.556, 15.682], [-3.311, -11.119, 15.673], [-0.789, -8.792, 15.627], [1.715, -6.403, 15.64], [-4.897, -16.716, 15.698], [-2.388, -14.293, 15.691], [0.122, -11.955, 15.671], [2.613, -9.556, 15.654], [-6.189, -8.417, 14.286], [-3.631, -6.192, 14.235], [-1.156, -3.678, 14.262], [-9.566, -7.788, 14.289], [-5.278, -11.587, 14.277], [-2.724, -9.362, 14.238], [-0.247, -6.846, 14.22], [-8.65, -10.954, 14.254], [-4.365, -14.752, 14.288], [-1.808, -12.529, 14.267], [0.656, -10.014, 14.239], [-7.743, -14.124, 14.244], [-7.104, -5.252, 14.297], [-4.543, -3.028, 14.263], [1.575, -13.177, 14.282], [-6.83, -17.288, 14.278], [-5.618, -6.656, 12.863], [-3.102, -4.233, 12.849], [-0.565, -1.904, 12.867], [-9.038, -5.832, 12.88], [-4.706, -9.826, 12.857], [-2.2, -7.412, 12.825], [0.348, -5.064, 12.835], [-8.126, -8.986, 12.871], [-3.782, -12.997, 12.869], [-1.288, -10.59, 12.84], [1.256, -8.252, 12.826], [-7.206, -12.163, 12.854], [-2.866, -16.157, 12.875], [-0.362, -13.741, 12.864], [2.17, -11.423, 12.858], [-6.29, -15.339, 12.863], [-7.539, -7.122, 9.912], [-5.026, -4.748, 9.912], [-2.513, -2.374, 9.912], [0.0, 0.0, 9.912], [-6.625, -10.288, 9.912], [-4.112, -7.914, 9.912], [-1.599, -5.54, 9.912], [0.914, -3.166, 9.912], [-5.711, -13.453, 9.912], [-3.198, -11.079, 9.912], [-0.685, -8.705, 9.912], [1.828, -6.331, 9.912], [-4.798, -16.619, 9.912], [-2.284, -14.245, 9.912], [0.228, -11.871, 9.912], [2.741, -9.496, 9.912], [-6.092, -8.441, 8.509], [-3.579, -6.067, 8.509], [-1.066, -3.693, 8.509], [-9.519, -7.65, 8.509], [-5.178, -11.607, 8.509], [-2.665, -9.233, 8.509], [-0.152, -6.859, 8.509], [-8.605, -10.816, 8.509], [-4.264, -14.772, 8.509], [-1.751, -12.398, 8.509], [0.762, -10.024, 8.509], [-7.691, -13.981, 8.509], [-7.006, -5.276, 8.509], [-4.493, -2.902, 8.509], [1.675, -13.19, 8.509], [-6.777, -17.146, 8.509], [-5.559, -6.595, 7.102], [-3.046, -4.221, 7.102], [-0.533, -1.846, 7.102], [-8.986, -5.803, 7.102], [-4.645, -9.76, 7.102], [-2.132, -7.386, 7.102], [0.381, -5.012, 7.102], [-8.072, -8.969, 7.102], [-3.731, -12.926, 7.102], [-1.218, -10.552, 7.102], [1.295, -8.178, 7.102], [-7.158, -12.134, 7.102], [-2.818, -16.091, 7.102], [-0.305, -13.717, 7.102], [2.208, -11.343, 7.102], [-6.244, -15.3, 7.102]]}}], "notes_on_the_results": {"notes": ["the contact's top layer has distorted, by up to 0.09 Å, as in a charge density wave that fits this cell or by the sheet's pull, while the slab's bottom was held flat, so the barriers and the step in the vacuum level include any change that this makes in the contact"]}, "run_times": ["starting structure from the learned potential PET-MAD (138 atoms): 50 s on 16 vCPUs (AMD EPYC).", "r²SCAN+rVV10 relaxation in our DFT code (138 atoms): 1,249 s on 60 vCPUs (AMD EPYC).", "r²SCAN+rVV10 single point in our DFT code (138 atoms): 164 s on 60 vCPUs (AMD EPYC).", "r²SCAN+rVV10 single points on the whole and its two parts in our DFT code (138 atoms): 214 s on 60 vCPUs (AMD EPYC)."]}